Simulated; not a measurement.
{"formula": "Cs2SrSnO4", "space_group": "I-4", "property": "relaxed structure and formation energy", "method": {"name": "r²SCAN", "program": "dft", "known_error": "On oxides and halides in our tests, it missed measured formation enthalpies by 0.07 eV per atom and volumes by 1% on average. Its competing phases and elements may have used any of our builds. Put on one zero, their energies agreed within 0.13 meV per atom in nine of ten, but about one magnetic run in fifty ended in another state."}, "notes": ["A learned potential took the relaxation's first steps, and DFT finished it. No distortion of lower symmetry was looked for, except any that an order of spins or orbitals brings, so the crystal may be unstable against one.", "The values with spin–orbit coupling rest on a further run, with no atom moved. All the others leave it out.", "The hull is built from a list of measured and predicted phases of these elements, in the same method. Most of those were relaxed by a learned potential and then loosely by DFT, which in a few left the potential's cell as it was.", "A label such as Cs1 counts that element's sites, in the structure's order.", "The formation energy is relative to bcc Cs, fcc Sr (ferromagnetic in r²SCAN, unlike the real metal; the moments lower that metal by about 8 meV per Sr atom), grey Sn and O₂ molecules.", "Our list of phases has no other structure of this formula, so none was compared.", "The gap in r²SCAN is typically 20 to 30% too narrow, by our tests."], "values": {"formation_energy_eV_per_atom": -2.01, "energy_above_hull_meV_per_atom": 58, "cohesive_energy_eV_per_atom": 4.23, "band_gap_eV": 3.28, "gap_is_direct": true, "least_direct_gap_eV": 3.28, "density_g_per_cm3": 4.73, "volume_Å3_per_atom": 23.52, "magnetic_order": "none", "formation_energy_with_spin_orbit_eV_per_atom": -2.008, "band_gap_with_spin_orbit_eV": 3.26, "least_direct_gap_with_spin_orbit_eV": 3.26, "dimensions_of_bonding": 3, "is_polar": false, "nearest_neighbours_Å": {"Sn–O": 1.97, "Sr–O": 2.37, "Cs–O": 2.98}, "neighbours": {"Cs1": "8 O (4 at 2.98 and 4 at 3.87 Å) [4 more O at 4.54 Å]", "Cs2": "8 O (4 at 3.17 and 4 at 3.78 Å)", "Sr": "4 O at 2.37 Å [SrO₄ tetrahedron, angles 104 to 121°]", "Sn": "4 O at 1.97 Å [SnO₄ tetrahedron, angles 107 to 116°]", "O": "1 Sn at 1.97 Å, 1 Sr at 2.37 Å and 4 Cs (2 at 2.98 to 3.17 and 2 at 3.78 to 3.87 Å)"}, "shortest_distances_of_other_pairs_Å": {"Cs–Cs": 3.94, "Cs–Sr": 3.94, "Cs–Sn": 3.94, "Sr–Sn": 3.94}, "lowest_mixture_of_other_formulas": [{"formula": "Cs4SnO4", "space_group": "P2_1/c", "share_of_atoms": 0.562, "formation_energy_eV_per_atom": -1.622, "structure_is_from": "the Materials Project"}, {"formula": "Sr2SnO4", "space_group": "P4_2/ncm", "share_of_atoms": 0.438, "formation_energy_eV_per_atom": -2.642, "structure_is_from": "the Materials Project"}], "energy_above_that_mixture_meV_per_atom": 58}, "structure": {"cell": {"a": 6.505, "c": 8.893}, "sites": [["Cs", "2a", 0, 0, 0], ["Cs", "2c", 0, 0.5, 0.25], ["Sr", "2b", 0, 0, 0.5], ["Sn", "2d", 0, 0.5, 0.75], ["O", "8g", 0.1382, 0.2847, 0.632]], "relaxed_in": "r²SCAN", "before_relaxation": {"source": "a calculated one from the Alexandria database", "space_group": "I-4", "cell": {"a": 6.486, "c": 9.362}, "sites": [["Cs", "2a", 0, 0, 0], ["Cs", "2c", 0, 0.5, 0.25], ["Sr", "2b", 0, 0, 0.5], ["Sn", "2d", 0, 0.5, 0.75], ["O", "8g", 0.1377, 0.282, 0.6339]]}}, "notes_on_the_results": {"notes": ["Through its 4 O, Sr shares corners with 4 Sn. Through its 4 O, Sn shares corners with 4 Sr. That count leaves out Cs.", "No moments survive from a start with parallel spins.", "The band gap is direct, at Γ."]}, "run_times": {"relaxation_and_ground_state": ["The learned potential PET-MAD, first guess at the structure, which DFT may not use (8 atoms): 11 s on 4 vCPUs (AMD EPYC).", "r²SCAN single point, 3 runs (8 atoms): from 6 s (3×3×3 k-mesh) to 24 s (4×4×4 k-mesh, spin-polarised) on 4 vCPUs (Intel Xeon), summing to 47 s.", "r²SCAN relaxation (8 atoms, 4×4×4 k-mesh, 4 steps): 20 s on 4 vCPUs (Intel Xeon).", "r²SCAN single point with band energies, 2 runs (8 atoms, 4×4×4 k-mesh): 8 s (bands at 3 k-points) and 48 s (bands at 75 k-points) on 4 vCPUs (Intel Xeon).", "r²SCAN+SOC single point with band energies (8 atoms, 3×3×3 k-mesh, bands at 8 k-points): 24 s on 4 vCPUs (Intel Xeon).", "Together these used 11 vCPU-minutes."]}}